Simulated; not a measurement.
{"formula": "CuCrW2O8", "space_group": "C2/c", "property": "magnetic ground state among collinear orders", "method": {"name": "r²SCAN+U (U = 1 eV on Cr and 3 eV on W)", "program": "dft", "known_error": "On oxides and halides with a U in our tests, it told rightly whether a magnet has a net moment or is an antiferromagnet in 158 of 184, missed measured ordered moments by 0.3 μB on average, and gave an order to 10 of 11 that really have none. Its competing phases and elements may have used any of our builds. Put on one zero, their energies agreed within 0.13 meV per atom in nine of ten, but about one magnetic run in fifty ended in another state."}, "notes": ["The moments are spins alone, and a site's is that within a sphere whose radius is about 0.4 of its atom's shortest bond.", "The values with spin–orbit coupling rest on a further run, with no atom moved and the spins started along c. All the others leave it out.", "r²SCAN binds monovalent Cu in oxides too weakly against divalent Cu and the metal, by about 0.1 eV for each Cu atom in our test against measurement. So it makes Cu₂O unstable against CuO and Cu, though the real one is stable.", "In our tests on oxides, the gap in r²SCAN with a U missed measured ones by 0.5 eV on average, and was about as often too wide as too narrow."], "caution": "Some of these results are doubtful; see the notes after them.", "values": {"magnetic_order": "antiferromagnetic", "kind_of_order_is_decided_in_this_method": true, "net_moment_μB_per_formula_unit": 0.0, "site_moments_μB": {"Cr": [2.42, -2.42]}, "with_spin_orbit": {"sizes_of_spin_moments_μB": {"Cr": 2.42}}, "without_it_on_the_same_k_points": {"sizes_of_spin_moments_μB": {"Cr": 2.42}}, "list_of_orders": [{"order": "the ground state's order (spins opposed in all of the Cr–Cr pairs at 4.67 Å and all at 5.50 Å)", "energy_meV_per_magnetic_atom": -1.0}, {"order": "spins opposed in none of the Cr–Cr pairs at 4.67 Å and all at 5.50 Å", "energy_meV_per_magnetic_atom": -0.8}, {"order": "spins opposed in none of the Cr–Cr pairs at 4.67 Å and half at 5.50 Å", "energy_meV_per_magnetic_atom": -0.1}, {"order": "parallel spins", "energy_meV_per_magnetic_atom": 0}]}, "structure": {"cell": {"a": 9.244, "b": 11.368, "c": 4.923, "beta": 90.31}, "sites": [["Cu", "4e", 0, 0.1596, 0.25], ["Cr", "4e", 0, 0.6747, 0.25], ["W", "8f", 0.2489, 0.4106, 0.2572], ["O", "8f", 0.1178, 0.3189, 0.0846], ["O", "8f", 0.1228, 0.1947, 0.6076], ["O", "8f", 0.1354, 0.44, 0.5807], ["O", "8f", 0.145, 0.0486, 0.0563]], "relaxed_in": "r²SCAN+U (U = 1 eV on Cr and 3 eV on W)", "starting_structure": "a calculated one from the Alexandria database"}, "ground_state": {"method": "r²SCAN+U", "program": "dft", "energy_above_hull_meV_per_atom": 28}, "notes_on_the_results": {"notes": ["By their coarse meshes of k-points, the list's energies can be several meV off.", "Spins are opposed in all of the Cr–Cr pairs at 4.67 Å and in none at 4.92 Å. The spins form alternating (110) layers, 2.5 to 4.7 Å apart.", "This is the lowest state found from 11 collinear starts. The list's distances and energies, per Cr, are from rougher runs with fewer k-points, on the structure relaxed from parallel spins. With the full k-points, and relaxed only where that promised a gain, this state lies 1.0 meV per Cr below parallel spins. Relaxing this order promised next to no gain, so its structure is the one to which the parallel start relaxed. The list leaves out further states, from +0.2 up."]}}